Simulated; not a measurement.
{"formula": "Sn2TeSe6", "space_group": "C2/m", "property": "point defect", "of": {"defect": "interstitial H"}, "method": {"name": "HSE06 supercell at one k-point, with the atoms held where r²SCAN+rVV10 left them after a search in PBEsol, and corrected for its size", "program": "VASP 6.6.1, with our DFT code for the band gap and the permittivities, and pydefect 0.10.1 for the correction", "known_error": "Hydrogen's levels were 0.09 eV from measured ones on average in eight semiconductors."}, "notes": ["Charges from +1 to −1 were calculated, in a supercell of 54 atoms whose images lie 11.6 Å apart. There, at one mean-value k-point, away from Γ, VASP relaxed twelve defect structures with PBEsol, and then, with r²SCAN+rVV10, the best at each charge that the defect held. A relaxation stops, often at its first step in the second functional, once it is predicted to gain under 4 meV more in the first or 8 meV in the second, and that gain is counted. One that runs out of steps may have up to 50 meV left. The size correction (after Kumagai and Oba) uses a static permittivity of 9 to 66 by axis.", "VASP then ran HSE06 on four of the defect's structures and on the perfect cell, with the atoms held. Those are the states that were stable in r²SCAN or might become so, and the hybrid hasn't tested any other charge. The valence-band top is the perfect cell's highest level, moved by r²SCAN's step from its k-point to the true top, and the gap of 0.6 eV is HSE06's by our DFT code. These values leave out spin–orbit coupling, which hardly changes the ground state's gap.", "Only its likeliest places were calculated, so a lower one may have been missed. Only the nearest neighbours are listed, so longer bonds may be left out.", "A shallow level's depth isn't the hybrid's own, since the model takes its mass and permittivity from the study in r²SCAN."], "caution": "The crystal's structure or ground state is in some doubt; see the notes after the results.", "structure": {"cell": {"a": 16.674, "b": 3.864, "c": 7.734, "beta": 103.06}, "sites": [["Sn", "4i", 0.3327, 0, 0.6649], ["Te", "2a", 0, 0, 0], ["Se", "4i", 0.1725, 0, 0.0898], ["Se", "4i", 0.166, 0, 0.5824], ["Se", "4i", 0.5002, 0, 0.7376]], "relaxed_in": "r²SCAN+rVV10", "starting_structure": "a calculated one from the Alexandria database"}, "values": {"host_band_gap_eV": 0.59, "stable_charges": [1, 0], "transition_levels": [{"charges": "+1/0", "above_valence_band_eV": 0.59, "below_conduction_band_eV": 0.0, "kind": "shallow donor"}]}, "ground_state": {"method": "r²SCAN+rVV10", "program": "our DFT code", "energy_above_hull_meV_per_atom": 8, "magnetic_order": "none"}, "notes_on_the_results": {"notes": ["As the Fermi level rises through the gap, the defect's charge goes from +1 to 0. (+1/0) is shallow: no deeper state of its electron was found, and a hydrogen-like model with a calculated band mass of 0.36 free-electron masses binds it by under 0.01 eV. No negative state was found to be stable in the gap (though the crossing (+1/−1) lies only 0.24 eV inside the conduction band).", "Counting from the valence-band top, the study from r²SCAN+rVV10's energies, in the same gap, has (+1/0) shallow, under 0.01 eV from the conduction-band bottom by a hydrogen-like model.", "At a charge of +1, it has 1 Se at 1.49 Å.", "The remaining notes are on the crystal's structure and ground state.", "In r²SCAN+rVV10, a gap as narrow as this crystal's is often half the real one, or less."]}, "run_times": {"this_property": ["Our DFT code, r²SCAN single point, 2 runs (9 atoms): 8 s (36 k-points) and 15 s (160 k-points) on 4 vCPUs (AMD EPYC).", "Our DFT code, r²SCAN single point with band energies (9 atoms, 96 k-points, bands at 170 k-points): 19 s on 16 vCPUs (AMD EPYC).", "Our DFT code, r²SCAN single point with band energies (9 atoms, 96 k-points, bands at 53 k-points): 19 s on 4 vCPUs (AMD EPYC).", "Our DFT code, HSE06 single point with band energies (9 atoms, 80 k-points, bands at 6 k-points): 4.0 min on 16 vCPUs (Intel Xeon).", "Our DFT code, r²SCAN single point with band energies (9 atoms, 96 k-points, bands at 4 k-points): 20 s on 4 vCPUs (Intel Xeon).", "Our DFT code, r²SCAN DFPT Γ-point phonons, permittivity and Born charges with their ground state (9 atoms, 96 k-points, 288-point k-mesh for the density and further k-points of its own for the field's response): 4.3 min on 16 vCPUs (Intel Xeon).", "pydefect, finite-size charge corrections, 15 runs: 2 to 4 s each on 4 vCPUs, summing to 34 s.", "Its runs, timed or not, include those on the perfect crystal, and the semilocal search for the defect's structures."]}}